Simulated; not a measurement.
{"formula": "CePdGa3", "space_group": "Cmcm", "property": "Bader charges", "method": {"name": "r²SCAN, with Bader's analysis of the density", "program": "our DFT code", "known_error": "In our tests on over 100 crystals, our DFT code's and VASP's mean charges of an element differed by 0.01 e in the median, and by about 0.3 e at most, in perchlorates, where our DFT code's match a calculation with all the electrons."}, "notes": ["Sites are numbered by element in the order of the structure's list, and are given only where an element's atoms differ by 0.05 e or more.", "A Bader charge is not an oxidation state: in a salt it's usually smaller, and in an alloy it also counts how the atoms share the space.", "Our own script averages the atoms' charges, and gives any maximum of the density on a bond between two like atoms of a non-metal or metalloid to those atoms.", "Electrons between the atoms, as in an electride, count as an atom's unless the density has a maximum there.", "The remaining notes are on the crystal's structure and ground state.", "r²SCAN leaves the 4f electron of trivalent Ce at the Fermi level, which can make an insulator a metal. A partly filled 4f shell has several states in r²SCAN, and a calculation can end in one that is up to 0.1 eV per atom above the lowest.", "r²SCAN can give a metal moments that are too large, or that the real one lacks, and can choose the wrong order."], "values": {"mean_charges_e": {"Ce": 1.5, "Pd": -0.93, "Ga": -0.19}, "charges_of_unlike_sites_e": {"Ga1": -0.42, "Ga2": -0.07}, "mean_basin_volumes_Å3": {"Ce": 21.7, "Pd": 21.3, "Ga": 17.9}}, "structure": {"cell": {"a": 6.401, "b": 10.289, "c": 5.871}, "sites": [["Ce", "4c", 0, 0.2316, 0.25], ["Pd", "4c", 0, 0.9055, 0.25], ["Ga", "4c", 0, 0.6634, 0.25], ["Ga", "8e", 0.2854, 0, 0]], "relaxed_in": "r²SCAN", "starting_structure": "a calculated one from the Materials Project"}, "ground_state": {"method": "r²SCAN", "program": "our DFT code", "energy_above_hull_meV_per_atom": 0, "magnetic_order": "antiferromagnetic"}, "run_times": {"this_property": ["Our DFT code, r²SCAN single point with Bader charges (20 atoms, 240 k-points, spin-polarised): 3.0 min on 16 vCPUs (AMD EPYC)."]}}